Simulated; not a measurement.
{"formula": "Na4P2O7", "space_group": "P2_12_12_1", "property": "Bader charges", "method": {"name": "r²SCAN, with Bader's analysis of the density", "program": "our DFT code", "known_error": "In our tests on over 100 crystals, our DFT code's and VASP's mean charges of an element differed by 0.01 e in the median, and by about 0.3 e at most, in perchlorates, where our DFT code's match a calculation with all the electrons."}, "notes": ["A Bader charge is not an oxidation state: in a salt it's usually smaller, and in an alloy it also counts how the atoms share the space.", "Our own script averages the atoms' charges, and gives any maximum of the density on a bond between two like atoms of a non-metal or metalloid to those atoms.", "The remaining notes are on the crystal's structure and ground state.", "The gap in r²SCAN is typically 20 to 30% too narrow, by our tests."], "values": {"mean_charges_e": {"Na": 0.89, "P": 3.85, "O": -1.61}, "mean_basin_volumes_Å3": {"Na": 8.8, "P": 2.9, "O": 17.7}}, "structure": {"cell": {"a": 5.37, "b": 9.304, "c": 13.445}, "sites": [["Na", "4a", 0.2094, 0.1677, 0.0819], ["Na", "4a", 0.2333, 0.5092, 0.9857], ["Na", "4a", 0.2451, 0.8804, 0.9039], ["Na", "4a", 0.2475, 0.5278, 0.7325], ["P", "4a", 0.2253, 0.8148, 0.1382], ["P", "4a", 0.2403, 0.1929, 0.8567], ["O", "4a", 0.0156, 0.1549, 0.9205], ["O", "4a", 0.0323, 0.8954, 0.3849], ["O", "4a", 0.0561, 0.3209, 0.351], ["O", "4a", 0.1545, 0.1376, 0.7463], ["O", "4a", 0.1717, 0.0717, 0.5683], ["O", "4a", 0.1758, 0.3352, 0.6169], ["O", "4a", 0.2044, 0.6476, 0.3515]], "relaxed_in": "r²SCAN", "starting_structure": "a measured one from the Crystallography Open Database"}, "ground_state": {"method": "r²SCAN", "program": "our DFT code", "energy_above_hull_meV_per_atom": 0, "magnetic_order": "none"}, "run_times": {"this_property": ["Our DFT code, r²SCAN single point with Bader charges (52 atoms, 60 k-points): 57 s on 16 vCPUs (AMD EPYC)."]}}